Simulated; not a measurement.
{"formula": "Fe3O4", "space_group": "Fd-3m", "property": "sound speeds, the Debye temperature, and rough estimates of the thermal conductivity", "method": {"name": "Christoffel's equation for sound, starting from the crystal as relaxed in AM05", "program": "VASP 6.6.1", "run_in": "AM05", "by_quantity": ["Debye temperature, longitudinal speed of sound, transverse speed of sound: AM05, from the elastic constants"], "in_general": "The elastic constants, from strained cells in the ground state's own method, give the speeds and the Debye temperature. Cahill's model gives the conductivity of a glass, and Slack's formula a rough one for the crystal, with no scattering calculated and the anharmonicity guessed from Poisson's ratio. In our test on 51 measured crystals, with r²SCAN's elastic constants, Slack's was typically off by a factor of 2.6, either way. The ground state's own program gives the stresses. Our own scripts fit the elastic constants to them, and apply the published formulas.", "caveats": ["The ground state's runs didn't search the filling of the open d or f shell, so a state of lower energy, perhaps with a gap, may have been missed."]}, "values": {"longitudinal_sound_speed_of_a_polycrystal_in_km/s": 6.83, "shear_sound_speed_of_a_polycrystal_in_km/s": 3.24, "Debye_mean_of_the_sound_speeds_in_km/s": 3.64, "highest_sound_speed_in_any_direction_in_km/s": 6.94, "lowest_sound_speed_in_any_direction_in_km/s": 3.0, "acoustic_impedance_of_a_polycrystal_in_MRayl": 37.2, "Debye_temperature_from_the_elastic_constants_in_K": 502, "least_lattice_thermal_conductivity_at_300_K_by_Cahill's_model_in_W/(m_K)": 1.27, "lattice_thermal_conductivity_at_300_K_by_Slack's_formula_in_W/(m_K)": null}, "structure": {"origin_choice": 2, "cell": {"a": 8.266}, "sites": [["Fe", "8a", 0.125, 0.125, 0.125], ["Fe", "16d", 0.5, 0.5, 0.5], ["O", "32e", 0.2544, 0.2544, 0.2544]], "relaxed_in": "AM05", "starting_structure": "a measured one from the Crystallography Open Database"}, "notes_on_the_results": {"notes": ["Sound, from the elastic constants by VASP's AM05: in a polycrystal 6.83 km/s lengthwise and 3.24 in shear, from a bulk modulus of 178 GPa, a shear modulus of 57.2 GPa and a density of 5.45 g/cm³. Its acoustic impedance is 37.2 MRayl.", "The three waves' speeds in km/s are 6.68, 3.41 and 3.41 along a. Over all directions they range from 3.00 to 6.94.", "Debye temperature: 502 K, from a mean speed of 3.64 km/s, which is over the single crystal's directions and weights the slowest waves most.", "Cahill's model gives 1.27 W/(m K) at 300 K for the conductivity that its lattice would have as a glass, which is roughly the least that it could have.", "In AM05 it is a metal, whose electrons carry and scatter heat, so Slack's estimate is left out."]}, "run_times": {"this_calculation": ["The learned potential PET-OMat, finite-difference Hessian to precondition DFT's relaxation, 3 runs (14 atoms): 8 to 9 s each on 4 vCPUs (AMD EPYC), summing to 25 s.", "VASP, AM05 relaxation in a fixed cell for the elastic constants, 3 runs (14 atoms, 10×10×10 k-mesh, spin-polarised): from 8.5 min (3 steps) to 2.9 h (7 steps) on 16 vCPUs (AMD EPYC), summing to 4.1 h.", "Together these used 66 vCPU-hours."]}}